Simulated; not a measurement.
{"formula": "SrCaPtAl", "space_group": "R3m", "property": "relaxed structure and formation energy", "method": {"name": "r²SCAN+rVV10", "program": "our DFT code", "known_error": "On layered crystals in our tests, it missed measured formation enthalpies by 0.08 eV per atom and volumes by 1.9% on average. Its competing phases and elements may have used any of our builds. Put on one zero, their energies agreed within 0.13 meV per atom in nine of ten, but about one magnetic run in fifty ended in another state."}, "notes": ["A learned potential took the relaxation's first steps, and DFT finished it. No distortion of lower symmetry was looked for, except any that an order of spins or orbitals brings, so the crystal may be unstable against one.", "The values with spin–orbit coupling rest on a further run, with no atom moved. All the others leave it out. In our tests on six compounds, our DFT code and VASP differed by 0.01 eV per atom on average in the coupling's effect on the formation energy.", "The hull is built from a list of measured and predicted phases of these elements, in the same method. Most of those were relaxed by a learned potential and then loosely by DFT, which in a few left the potential's cell as it was.", "In our tests the cohesive energies of 22 transition metals missed by 0.4 eV per atom on average, and a compound carries its elements' errors in proportion.", "The states at the Fermi level are averaged over about 0.1 eV.", "Our list of phases has no other structure of this formula, so none was compared."], "values": {"formation_energy_eV_per_atom": -0.678, "energy_above_hull_meV_per_atom": 76, "cohesive_energy_eV_per_atom": 4.18, "band_gap_eV": 0.0, "states_at_fermi_level_per_eV_per_atom": 0.72, "unenhanced_sommerfeld_coefficient_mJ_per_K2_per_mol_of_atoms": 1.7, "density_g_per_cm3": 4.65, "volume_Å3_per_atom": 31.22, "magnetic_order": "none", "formation_energy_with_spin_orbit_eV_per_atom": -0.667, "band_gap_with_spin_orbit_eV": 0.0, "states_at_fermi_level_with_spin_orbit_per_eV_per_atom": 0.76, "dimensions_of_bonding": 2, "is_polar": true, "nearest_neighbours_Å": {"Pt–Al": 2.48, "Ca–Al": 3.14, "Sr–Pt": 3.3}, "neighbours": {"Sr": "3 Pt at 3.30 Å and 3 Al at 3.31 Å", "Ca": "3 Al at 3.14 Å and 3 Pt at 3.14 Å", "Pt": "3 Al at 2.48 Å, 3 Ca at 3.14 Å and 3 Sr at 3.30 Å", "Al": "3 Pt at 2.48 Å, 3 Ca at 3.14 Å and 3 Sr at 3.31 Å"}, "lowest_mixture_of_other_formulas": [{"formula": "CaPtAl", "space_group": "Pnma", "share_of_atoms": 0.75, "formation_energy_eV_per_atom": -1.005, "structure_is_from": "the Materials Project"}, {"formula": "Sr", "share_of_atoms": 0.25}], "energy_above_that_mixture_meV_per_atom": 76}, "structure": {"cell": {"a": 4.301, "c": 23.384}, "sites": [["Sr", "3a", 0, 0, 0], ["Ca", "3a", 0, 0, 0.1756], ["Pt", "3a", 0, 0, 0.4266], ["Al", "3a", 0, 0, 0.7603]], "relaxed_in": "r²SCAN+rVV10", "before_relaxation": {"source": "a calculated one from the Alexandria database", "space_group": "R3m", "cell": {"a": 4.36, "c": 23.019}, "sites": [["Sr", "3a", 0, 0, 0], ["Ca", "3a", 0, 0, 0.1754], ["Pt", "3a", 0, 0, 0.4271], ["Al", "3a", 0, 0, 0.7604]]}}, "notes_on_the_results": {"notes": ["The strongest bonds, judged by their lengths, form layers, and the shortest contact between those is Sr–Ca at 4.45 Å.", "The formation energy is relative to fcc Sr (ferromagnetic in r²SCAN+rVV10, unlike the real metal; the moments lower that metal by about 8 meV per Sr atom), fcc Ca, fcc Pt and fcc Al.", "No moments survive from a start with parallel spins."]}, "run_times": {"relaxation_and_ground_state": ["The learned potential PET-MAD, first guess at the structure, which DFT may not use (4 atoms): 10 s on 4 vCPUs (AMD EPYC).", "Our DFT code, r²SCAN+rVV10 single point, 3 runs (4 atoms): from 8 s (256 k-points, light settings) to 13 s (81 k-points, spin-polarised) on 4 vCPUs (AMD EPYC), summing to 33 s.", "Our DFT code, r²SCAN+rVV10 relaxation (4 atoms, 338 k-points, 6 steps): 19 s on 4 vCPUs (AMD EPYC).", "Our DFT code, r²SCAN+rVV10 relaxation (4 atoms, 2,048 k-points, 5 steps): 20 s on 16 vCPUs (AMD EPYC).", "Our DFT code, r²SCAN+rVV10 single point with band energies (4 atoms, 392 k-points, bands at 180 k-points): 18 s on 4 vCPUs (AMD EPYC).", "Our DFT code, r²SCAN+rVV10 single point with density of states (4 atoms, 1,323 k-points): 11 s on 16 vCPUs (AMD EPYC).", "Our DFT code, r²SCAN+rVV10+SOC single point with density of states (4 atoms, 1,323 k-points): 11 s on 16 vCPUs (AMD EPYC).", "Together these used 17 vCPU-minutes."]}}